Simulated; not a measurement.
{"step": "MoCp2Cl2* → MoCpCl2* + (Cp)*", "covered_by": "B*, 42 in the cell, or 24.0 a nm²", "abbreviations": {"Cp": "cyclopentadienyl, C5H5"}, "face": "Mo(110)", "about": "Part of a network of reactions for the thermal atomic layer deposition of Mo on itself. The slab was cut from the crystal at rev-vdW-DF2's lattice (a = 3.149 Å), and is 6.7 Å thick, with its lowest 50% of atoms held. In rev-vdW-DF2's tests of this slab with Cl, CO and an adatom, a finer k-mesh than the energies' moved an energy of adsorption by up to 0.03 eV (1.5%), a wider cell (where the site was the same) by 0.02 eV (0.8%), and more held layers by 0.02 eV (0.9%), where the percentages are of those energies' mean size. ", "method": "Plane-wave PAW DFT in our DFT code. rev-vdW-DF2 made the structures and vibrations, from starts that learned potentials proposed, and r²SCAN+rVV10, optB88-vdW and RPBE are single points on those structures. optB88-vdW is close kin to rev-vdW-DF2, so their agreement shows little. RPBE has no dispersion, so it binds large fragments too weakly, to the slab and to each other. A star marks what is adsorbed. Energies are electronic, with no zero-point energy unless they say so. PET-MAD ran with D3 dispersion. The slab is Mo100, with its lowest 50 atoms held, in a cell of 1.75 nm² by 27.5 Å, with a dipole correction. Its k-mesh is 2×2 shifted for structures and 3×3 for energies, which are extrapolated from a Gaussian smearing of 0.2 eV. Each energy had a search for lower electronic states. rev-vdW-DF2's also tested for a magnet, and the other methods have spin only where it found one. In a bond or a structure the slab's atoms are marked (s) and the layer's (l), and z is from the slab's highest atom under the layer alone. Atoms count as bonded within 1.22 times the sum of their covalent radii plus 0.1 Å, and hollows of different stacking aren't told apart. Wavenumbers are with the slab held still, so by the reduced mass the stretch of a bond to one of its atoms is too low, by up to about half where that atom is much the lighter. The layer is held still too, so the stretch of a heavy atom's bond to one of its light atoms can be several times too low. The layer serves as the surface. Its atoms stay near their places in the lowest arrangement found in which all touch the slab, and none of the slab's moves by over about 1.8 Å. Each energy is taken against that layer alone. Whatever the equation names is added to the whole layer. Whether such a layer would form, or last at a process's temperature, isn't tested here. Each reactant and product is at its lowest found, in a cell of its own with the whole layer. But MoCp2Cl2* was sought by landing the free molecule, so a lower form may lie behind a barrier. A path may pass through such a form, and the values still count from the given one.", "the_layer_alone_in_rev-vdW-DF2": {"copies_by_their_bonds": {"B to 3 Mo": 34, "B to 4 Mo": 5, "B to 1 Mo": 3}, "contacts_of_bonding_length_between_copies": {"B–B": 69}}, "search": "The learned potential PET-MAD began 32 scans, and refined the lowest. DFT tried 4 of its lowest paths, and a lower one may exist. Moves between sites are taken to be faster than the step.", "known_errors": ["Against 15 barriers of small molecules on Ru, Rh, Ir and NiAl, derived from measurements (three are those of functionals that match molecular beams, one of them RPBE), the mean absolute error was 0.41 eV (46% of the mean size) in rev-vdW-DF2, 0.50 (55%) in r²SCAN+rVV10, 0.35 (39%) in optB88-vdW and 0.16 (18%) in RPBE. On average rev-vdW-DF2 put the 7 from the gas 0.56 eV (77%) too low, the 5 splittings on the surface 0.29 eV (31%) too low and the 3 recombinations 0.28 eV (22%) too high. In rev-vdW-DF2, 29 differences between them of over 0.2 eV (0.87 on average) were 58% off, and 86% had the right sign. So rev-vdW-DF2 missed our pass mark (0.2 eV and 25%, with differences under 50% off and 85% right in sign). RPBE met it. Trends between faces are barely tested. No measured case had a halogen, a precursor or a large ligand, or was on Mo or a silicide.", "In all 26 whole reactions that were checked against tabulated enthalpies (of metal halides, carbonyls and RuO₄), all four methods put the way from the gaseous precursor to the film too far uphill, by a mean 1.6 to 1.9 eV a molecule (47% to 57% of the mean size). Their spread doesn't show this error, and how it's shared among the steps is unknown.", "That check is of clean faces. Among spectators only two values were checked, water's binding among O on Ru and CO's barrier to burning among O on Rh (with 0.44 of a layer, against the measured 0.5), and the mean absolute error was 0.18 eV (20% of the mean size) in rev-vdW-DF2, 0.33 (37%) in r²SCAN+rVV10, 0.18 (21%) in optB88-vdW and 0.27 (30%) in RPBE. These are too few for a pass.", "A lower arrangement may exist. A fragment that is no step's reactant has seldom had such a start.", "Of 161 random states and tops on covered faces, a search twice as long from another seed found one lower by over 0.1 eV for 29 (18%), by 1.12 eV at most, and only a higher one for 25. It found one for 1 of the 2 that had none.", "In 14 random cases with no spin in the narrower cells, VASP's r²SCAN+rVV10 gave the saddles' heights over their two ends within 0.008 eV of this program's on average (1.0% of their mean size), and 0.04 eV at worst."], "outcome": "On the lowest proposed path DFT couldn't converge this step's saddle, so the barrier is only an estimate, which may be too high or too low. The top is no stationary point: DFT relaxed it with its reacting coordinates held where PET-MAD's path was highest, and with springs on any other bond within the adsorbate that was about to part. ", "in_rev-vdW-DF2": {"apart": {"MoCp2Cl2*": "Cl to 1 B"}, "at_the_top": {"bonds_to_the_slab_Å": {"C2–B(l)": [1.64], "Cl23–B(l)": [1.92]}, "own_bonds_Å": {"C2–C4": 1.5, "C4–C6": 1.36, "C6–C8": 1.45, "C2–C10": 1.49, "C8–C10": 1.36, "Mo1–C12": 2.35, "Mo1–C14": 2.3, "C12–C14": 1.43, "Mo1–C16": 2.27, "C14–C16": 1.42, "Mo1–C18": 2.25, "C16–C18": 1.44, "Mo1–C20": 2.32, "C12–C20": 1.42, "C18–C20": 1.43, "Mo1–Cl22": 2.31, "Mo1–Cl23": 2.51}, "bader_charge_e": -0.47, "bader_charges_e": {"Mo1": 1.35, "C2": -0.47, "C4": -0.1, "C6": -0.03, "C8": -0.03, "C10": -0.04, "C12": -0.13, "C14": -0.13, "C16": -0.12, "C18": -0.14, "C20": -0.12, "Cl22": -0.55, "Cl23": -0.62}, "work_function_eV": {"the_layer_alone": 5.47, "with_it": 4.64}, "moment_of_the_cell_μB": 2.93, "wavenumbers_cm-1": "32i 31 39 47 57 61 73 73 80 97 109 113 131 221 234 282 315 339 341 360 383 550 571 577 663 686 762 802 807 815 815 820 824 832 892 894 911 916 939 979 991 992 1004 1022 1048 1051 1069 1101 1105 1191 1243 1271 1341 1346 1367 1397 1415 1440 1540 2937 3005 3095 3108 3116 3117 3131 3135 3139 3155"}}, "notes": ["MoCp2Cl2* is bound differently on the clean face (Mo to 1 Mo; C to 2 Mo (×2); C to 1 Mo (×3); H to 1 Mo; Cl to 2 Mo; Cl to 1 Mo), so the two faces' values are of unlike states.", "MoCp2Cl2* is taken as it lands from the gas, with no full bond from its Mo to the slab. A form with one may be much lower, and may be the one in which it lands on another face.", "The clean face's top is no saddle.", "Past the top further bonds part, to give MoCpCl* + (Cp)* + Cl*, so the path doesn't end at the equation's products."], "doubts": ["Some of these results are doubtful; see the notes after them."], "notes_on_the_results": {"doubts": ["In rev-vdW-DF2 1 of 5 starts of MoCp2Cl2* on the clean face didn't stay as they were. The lowest of those became Mo(cyclo[CCHCHCHCH])CpCl* + Cl* + H*, 3.15 eV below the given state, which may be short-lived.", "On PET-MAD 28 of 64 starts of MoCp2Cl2* on the clean face broke up, so it may split as it lands. Its state is only the lowest that stayed whole."]}, "run_times": ["a search for a fragment's layers with the learned potential PET-MAD (142 atoms): 2,885 s on 16 vCPUs (AMD EPYC).", "anneals by molecular dynamics, and relaxations with a learned potential, and not DFT (142 atoms): 61 s on one shared H100.", "relaxations with a learned potential, and not DFT (142 atoms): 2 s on one shared H100.", "rev-vdW-DF2 relaxation of a slab in our DFT code, 4 runs (142 atoms): 243 to 473 s each on 16 vCPUs (AMD EPYC).", "rev-vdW-DF2 single point on a slab in our DFT code, with a search for lower electronic states, 2 runs (142 atoms): 99 to 507 s each on 16 vCPUs (AMD EPYC).", "a search for a fragment's poses with the learned potential PET-MAD (165 atoms): 1,593 s on 16 vCPUs (AMD EPYC).", "a search for a step's saddles with the learned potential PET-MAD (165 atoms): 4,683 s on 16 vCPUs (Intel Xeon).", "rev-vdW-DF2 search for a saddle and its ends in our DFT code, with the learned potential PET-MAD choosing the steps (165 atoms): 24,423 s on 16 vCPUs (Intel Xeon).", "a run of our DFT code that needed more memory (142 atoms): 368 s on 16 vCPUs (AMD EPYC).", "rev-vdW-DF2 single point on a slab in our DFT code, with a search for lower electronic states, 2 runs (142 to 165 atoms): 662 to 698 s each on 32 vCPUs (Intel Xeon).", "r²SCAN+rVV10 single point on a slab in our DFT code, with a search for lower electronic states (142 atoms): 422 s on 16 vCPUs (AMD EPYC).", "optB88-vdW single point on a slab in our DFT code, with a search for lower electronic states (142 atoms): 166 s on 16 vCPUs (AMD EPYC).", "RPBE single point on a slab in our DFT code, with a search for lower electronic states (142 atoms): 144 s on 16 vCPUs (AMD EPYC).", "r²SCAN+rVV10 single point on a slab in our DFT code, with a search for lower electronic states (165 atoms): 608 s on 32 vCPUs (Intel Xeon).", "optB88-vdW single point on a slab in our DFT code, with a search for lower electronic states (165 atoms): 296 s on 32 vCPUs (AMD EPYC).", "RPBE single point on a slab in our DFT code, with a search for lower electronic states (165 atoms): 230 s on 32 vCPUs (AMD EPYC).", "rev-vdW-DF2 force constants of an adsorbate by finite differences in our DFT code, 4 runs (165 atoms): 2,434 to 3,923 s each on 16 vCPUs (AMD EPYC, Intel Xeon)."]}